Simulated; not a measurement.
{"formula": "MgTiIrGa", "space_group": "F-43m", "property": "band gap", "method": {"name": "HSE06, without phonons or spin–orbit coupling", "program": "dft", "known_error": "In our tests HSE06 closed several narrow gaps, of up to 0.3 eV, and an optical one of 0.75 eV. A zero can also be false where the real crystal has a lower symmetry."}, "structure": {"cell": {"a": 6.247}, "sites": [["Mg", "4a", 0, 0, 0], ["Ti", "4b", 0.5, 0.5, 0.5], ["Ir", "4c", 0.25, 0.25, 0.25], ["Ga", "4d", 0.75, 0.75, 0.75]], "relaxed_in": "r²SCAN", "starting_structure": "a calculated one from the Open Quantum Materials Database"}, "values": {"band_gap_eV": 0.0, "band_gap_with_spin_orbit_eV": null}, "ground_state": {"method": "r²SCAN", "program": "dft", "energy_above_hull_meV_per_atom": 87, "band_gap_eV": 0.0, "band_gap_with_spin_orbit_eV": 0.0, "magnetic_order": "none"}, "notes_on_the_results": {"notes": ["HSE06 with spin–orbit coupling wasn't run, since so plain a metal would have no gap with it either."]}, "run_times": {"this_property": ["HSE06 single point (4 atoms, 6×6×6 k-mesh): 8 s on 16 vCPUs (AMD EPYC)."]}}